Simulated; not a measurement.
{"material": "amorphous SiO₂/largely crystalline HfO₂ with an oxide layer of 75% Nb and 25% Ta", "family": "dipole layers between amorphous silica and largely crystalline hafnia", "design": {"dopant": "Ta", "codopant": "Nb", "share": 75}, "added_cations_1e14_per_cm2": {"Nb": 5.44, "Ta": 1.81}, "method": "Learned potentials made this structure. NEP89 quenched the two films, and PET-MAD relaxed them, and then, with every mass set to 25 u, melted the middle of the stack at 5000 K, held it at 3200 K for 4.5 ps, cooled it to 1400 K in 9 ps and then to 100 K, and relaxed it. r²SCAN at 500 eV (PAW, Γ point, dipole correction) then relaxed it for up to 12 steps, towards 0.12 eV/Å. Atoms tagged 0 stayed where the potentials put them, and those tagged 2 moved as one body. The undoped stacks' and crystalline oxides' values were calculated beforehand in the DFT code, with the same PAW files. A threshold shift is the vacuum step of a blank, which is the same stack with a layer of HfO₂, less this stack's.", "check_against_measurements": "This method missed its check: for six elements, differences between mean shifts were 0.32 V off, where 0.25 was allowed and predicting no change gives 0.44. That supports a large change's direction, and not its size. The other quantities are unchecked. No measured shift was compared for Nb.", "limits": "There is no silicon channel, gate metal or fixed charge, and the layer was put at the interface by hand. The potentials have no explicit long-range electrostatics. PET-MAD's energies favour large dipoles more than r²SCAN's do, so it probably exaggerates differences between layers. The slab's free faces can set its gap. The melt's height is fixed by an assumed volume for each oxide, which the added thickness mostly repeats.", "note": "This is one small glass. Its step scatters from glass to glass by 0.6 to 1.2 V, depending on the layer, so only the mean of many is a prediction. A state's shares are as the DFT code divides it among the atoms, and another division would give other shares.", "zero_of_the_shifts": "The blank only adds HfO₂ to HfO₂, which should shift nothing, yet its vacuum step lies 0.26 ± 0.05 V from that of the stack with no layer, for an unknown cause. So the zero of these shifts is unsure by about that much, and those from the blank were mostly more negative than the measured ones.", "threshold_shift_of_all_cells_V": {"mean": -0.292, "standard_error": 0.065, "cells": 128, "mean_from_the_stack_with_no_layer": -0.027}, "r2SCAN": {"vacuum_step_hafnia_less_silica_eV": -1.453, "slab_gap_eV": 3.431, "highest_filled_state_shares": {"Si": 0.02, "O": 0.96, "Hf": 0.02, "Nb": 0.01, "Ta": 0.0}, "lowest_empty_state_shares": {"Si": 0.0, "O": 0.33, "Hf": 0.04, "Nb": 0.57, "Ta": 0.06}, "threshold_shift_V": 0.186, "largest_force_left_eV_per_angstrom": 0.079, "dopants": {"Nb": {"effective_coordination_number": 5.09, "oxygen_bond_angstrom": 1.942, "share_of_its_oxygens_on_Si": 0.21, "share_of_its_oxygens_on_Hf": 0.55}, "Ta": {"effective_coordination_number": 5.16, "oxygen_bond_angstrom": 1.95, "share_of_its_oxygens_on_Si": 0.09, "share_of_its_oxygens_on_Hf": 0.36}}, "Si_O_Si_bridges": 44, "oxygens_on_one_Si": 8, "O_O_bonds": 0}, "structure_from_the_learned_potentials": {"cell_angstrom": [10.5, 10.5, 30.0], "elements": "Si O Si O O O O O O Si O O Si O O O Si O O O Si O O O Si O O O O O Si O Si Si Si Si Si Si O O O O O Si Si O O O Si O O Si O Si Si O O Si O Si O O O O Si O O O O O Si O O O O Hf O O O O Hf O O Hf O Hf Hf O O O O O Hf O Hf O Hf O Hf Hf Hf O Hf O Hf O Hf O Hf O O Hf O O Hf O Hf O O O O O O Hf Hf Hf Hf O O O O Hf O O O O O O O O O Hf O O O Nb O O Nb O Nb O O O Ta O O O Ta O O Nb O O O O O Nb Nb O O O", "tags": "1101011001111011100000001111101011110001110010010010100110011011100100011222211212221212111121121112121222112221121122111211122112222222111122121111111111111111111111111111", "positions_angstrom": [[8.811, 5.654, 11.41], [8.558, 6.244, 15.482], [9.562, 9.841, 6.62], [1.061, 8.284, 10.137], [8.583, 8.67, 6.012], [9.943, 4.526, 11.102], [0.606, 2.442, 12.326], [3.155, 3.699, 8.175], [9.185, 4.072, 5.915], [3.305, 5.528, 11.575], [10.383, 10.323, 11.911], [8.684, 1.628, 12.883], [7.974, 8.101, 9.756], [2.905, 9.26, 7.908], [3.366, 9.214, 10.688], [5.793, 3.518, 10.01], [2.261, 9.293, 9.488], [1.441, 1.63, 7.611], [7.373, 2.01, 6.095], [2.531, 6.176, 7.625], [7.741, 3.559, 6.546], [5.068, 5.57, 7.905], [2.299, 7.861, 5.685], [6.284, 1.317, 8.366], [10.226, 1.169, 12.817], [1.3, 3.037, 9.91], [9.111, 9.264, 9.914], [4.684, 4.813, 12.089], [6.652, 0.163, 12.144], [8.574, 0.166, 7.637], [6.432, 9.071, 12.172], [7.752, 3.458, 8.202], [3.403, 8.586, 12.238], [6.88, 2.565, 9.249], [6.015, 4.065, 11.553], [7.346, 1.593, 11.996], [7.122, 0.737, 7.11], [2.515, 6.272, 6.008], [0.587, 4.054, 7.631], [2.473, 9.247, 13.4], [6.306, 2.749, 12.462], [3.455, 5.694, 9.981], [2.121, 0.061, 5.707], [1.067, 1.28, 6.042], [3.017, 6.767, 16.94], [4.037, 5.784, 5.531], [10.129, 0.573, 5.708], [1.196, 0.064, 9.663], [3.575, 5.255, 8.459], [0.416, 9.106, 7.132], [7.335, 4.995, 11.605], [7.108, 8.424, 6.711], [9.244, 6.431, 12.758], [5.492, 5.781, 6.345], [1.964, 9.177, 6.582], [6.712, 8.462, 10.699], [4.945, 8.781, 12.676], [1.657, 3.068, 8.347], [7.347, 8.009, 8.271], [0.818, 3.688, 11.305], [8.665, 6.695, 10.17], [6.373, 9.893, 6.552], [3.114, 6.982, 12.221], [2.011, 4.612, 11.904], [0.092, 9.613, 10.45], [0.985, 2.749, 5.333], [1.237, 5.369, 5.459], [7.773, 1.915, 10.446], [6.233, 7.219, 6.079], [6.572, 4.59, 6.018], [0.334, 4.105, 6.03], [0.088, 8.362, 14.246], [4.068, 9.513, 20.805], [2.357, 8.117, 22.847], [0.594, 3.184, 24.662], [4.106, 7.003, 23.133], [5.851, 5.597, 22.648], [0.536, 1.381, 21.03], [2.47, 9.103, 18.92], [7.61, 0.377, 24.599], [5.768, 0.173, 20.534], [4.102, 3.188, 24.66], [0.6, 0.375, 24.604], [4.099, 1.752, 23.135], [9.297, 7.096, 19.196], [0.606, 7.001, 23.14], [9.57, 5.512, 20.538], [7.598, 3.186, 24.658], [7.966, 4.201, 20.547], [2.428, 6.712, 18.525], [8.618, 9.54, 18.69], [2.336, 3.981, 19.034], [9.348, 4.336, 24.235], [9.432, 1.671, 19.106], [3.991, 2.76, 19.377], [2.344, 0.34, 22.65], [9.229, 0.186, 20.476], [2.277, 0.5, 15.67], [7.918, 2.984, 18.887], [2.348, 4.335, 24.235], [2.19, 10.418, 20.529], [5.85, 2.868, 22.84], [0.615, 8.177, 18.473], [4.098, 5.627, 24.601], [0.596, 1.75, 23.133], [4.112, 8.436, 24.662], [6.031, 5.006, 20.642], [0.747, 6.731, 20.925], [5.851, 4.337, 24.229], [7.605, 8.436, 24.66], [5.856, 8.12, 22.838], [2.342, 5.41, 20.498], [7.489, 1.419, 20.794], [9.349, 5.596, 22.654], [0.737, 2.695, 19.349], [5.997, 3.344, 19.4], [9.359, 9.588, 24.231], [9.359, 8.118, 22.846], [6.038, 6.464, 19.247], [4.856, 4.721, 17.678], [0.271, 6.446, 17.155], [0.61, 8.433, 24.667], [2.505, 7.967, 15.974], [4.146, 8.049, 19.347], [7.508, 9.628, 16.982], [7.601, 1.752, 23.129], [5.858, 9.585, 24.23], [7.602, 9.304, 20.931], [2.356, 1.425, 19.298], [5.853, 0.344, 22.648], [7.597, 5.629, 24.607], [7.606, 7.003, 23.134], [4.102, 0.377, 24.603], [2.347, 2.864, 22.85], [9.354, 0.343, 22.643], [2.342, 5.592, 22.652], [9.746, 4.221, 18.576], [5.665, 10.165, 16.233], [3.895, 6.839, 20.917], [5.552, 2.679, 15.437], [0.6, 5.625, 24.612], [2.357, 9.586, 24.235], [7.321, 1.425, 17.393], [9.348, 2.87, 22.842], [4.117, 4.31, 20.79], [1.524, 9.341, 15.169], [0.197, 0.906, 14.361], [0.588, 4.182, 20.809], [8.882, 7.657, 14.222], [10.357, 3.865, 15.64], [7.553, 7.945, 19.573], [4.534, 7.293, 17.303], [7.449, 8.335, 13.181], [0.358, 9.452, 20.156], [4.178, 3.98, 15.948], [0.465, 9.252, 16.861], [4.251, 1.576, 21.063], [7.627, 4.64, 17.418], [9.587, 5.127, 16.731], [7.661, 6.655, 21.063], [8.419, 9.159, 15.417], [5.494, 1.379, 16.847], [2.867, 5.416, 16.122], [0.872, 2.189, 17.296], [3.862, 2.522, 17.236], [5.551, 5.421, 15.419], [5.109, 1.01, 18.75], [1.219, 2.166, 15.555], [6.176, 5.973, 17.067], [7.234, 7.646, 17.425], [2.691, 3.156, 14.954], [5.936, 9.089, 19.086]]}, "structure_after_r2SCAN": {"cell_angstrom": [10.5, 10.5, 30.0], "elements": "Si O Si O O O O O O Si O O Si O O O Si O O O Si O O O Si O O O O O Si O Si Si Si Si Si Si O O O O O Si Si O O O Si O O Si O Si Si O O Si O Si O O O O Si O O O O O Si O O O O Hf O O O O Hf O O Hf O Hf Hf O O O O O Hf O Hf O Hf O Hf Hf Hf O Hf O Hf O Hf O Hf O O Hf O O Hf O Hf O O O O O O Hf Hf Hf Hf O O O O Hf O O O O O O O O O Hf O O O Nb O O Nb O Nb O O O Ta O O O Ta O O Nb O O O O O Nb Nb O O O", "tags": "1101011001111011100000001111101011110001110010010010100110011011100100011222211212221212111121121112121222112221121122111211122112222222111122121111111111111111111111111111", "positions_angstrom": [[8.847, 5.562, 11.283], [8.907, 6.156, 15.265], [9.562, 9.841, 6.62], [1.189, 8.198, 10.125], [8.583, 8.67, 6.012], [9.933, 4.368, 11.098], [0.685, 2.336, 12.319], [3.155, 3.699, 8.175], [9.185, 4.072, 5.915], [3.338, 5.44, 11.584], [10.416, 10.198, 11.868], [8.765, 1.494, 12.863], [8.08, 7.963, 9.697], [2.905, 9.26, 7.908], [3.548, 9.093, 10.582], [5.822, 3.469, 10.014], [2.359, 9.232, 9.484], [1.441, 1.63, 7.611], [7.373, 2.01, 6.095], [2.531, 6.176, 7.625], [7.741, 3.559, 6.546], [5.068, 5.57, 7.905], [2.299, 7.861, 5.685], [6.284, 1.317, 8.366], [10.31, 1.039, 12.782], [1.324, 2.988, 9.907], [9.239, 9.103, 9.834], [4.703, 4.69, 12.1], [6.73, 0.08, 12.023], [8.574, 0.166, 7.637], [6.608, 8.976, 12.166], [7.752, 3.458, 8.202], [3.595, 8.484, 12.129], [6.914, 2.54, 9.246], [6.065, 4.003, 11.549], [7.436, 1.513, 11.947], [7.122, 0.737, 7.11], [2.515, 6.272, 6.008], [0.587, 4.054, 7.631], [2.68, 9.274, 13.193], [6.411, 2.677, 12.422], [3.475, 5.633, 9.994], [2.121, 0.061, 5.707], [1.067, 1.28, 6.042], [3.508, 6.686, 16.563], [4.037, 5.784, 5.531], [10.129, 0.573, 5.708], [1.291, -0.008, 9.691], [3.575, 5.255, 8.459], [0.416, 9.106, 7.132], [7.358, 4.976, 11.591], [7.108, 8.424, 6.711], [9.364, 6.466, 12.511], [5.492, 5.781, 6.345], [1.964, 9.177, 6.582], [6.907, 8.275, 10.746], [5.121, 8.614, 12.619], [1.657, 3.068, 8.347], [7.347, 8.009, 8.271], [0.847, 3.607, 11.309], [8.724, 6.496, 9.957], [6.373, 9.893, 6.552], [3.209, 6.906, 12.212], [2.013, 4.562, 11.912], [0.188, 9.497, 10.418], [0.985, 2.749, 5.333], [1.237, 5.369, 5.459], [7.856, 1.888, 10.406], [6.233, 7.219, 6.079], [6.572, 4.59, 6.018], [0.334, 4.105, 6.03], [0.452, 8.186, 14.037], [4.585, 9.304, 20.467], [2.853, 7.899, 22.507], [1.09, 2.965, 24.322], [4.602, 6.785, 22.793], [6.347, 5.378, 22.308], [1.039, 1.188, 20.692], [2.973, 8.937, 18.609], [8.106, 0.158, 24.258], [6.256, -0.002, 20.189], [4.598, 2.969, 24.32], [1.096, 0.156, 24.264], [4.595, 1.534, 22.795], [9.777, 6.934, 18.887], [1.102, 6.782, 22.8], [10.051, 5.313, 20.199], [8.094, 2.968, 24.318], [8.434, 4.02, 20.218], [2.954, 6.557, 18.159], [9.084, 9.41, 18.415], [2.826, 3.826, 18.705], [9.844, 4.118, 23.895], [9.916, 1.53, 18.788], [4.469, 2.584, 19.041], [2.84, 0.122, 22.31], [9.727, 0.009, 20.136], [2.629, 0.44, 15.377], [8.391, 2.834, 18.547], [2.844, 4.117, 23.895], [2.708, 10.258, 20.187], [6.346, 2.65, 22.5], [1.134, 7.985, 18.208], [4.594, 5.409, 24.261], [1.092, 1.532, 22.793], [4.608, 8.217, 24.322], [6.498, 4.842, 20.286], [1.244, 6.539, 20.56], [6.347, 4.119, 23.889], [8.101, 8.218, 24.32], [6.352, 7.902, 22.498], [2.846, 5.223, 20.167], [7.97, 1.228, 20.463], [9.845, 5.378, 22.314], [1.223, 2.534, 19.027], [6.464, 3.202, 19.023], [9.855, 9.37, 23.891], [9.855, 7.9, 22.506], [6.503, 6.332, 18.908], [5.332, 4.634, 17.305], [0.733, 6.319, 16.839], [1.106, 8.215, 24.327], [2.917, 7.92, 15.701], [4.658, 7.87, 19.007], [7.912, 9.534, 16.763], [8.097, 1.534, 22.789], [6.354, 9.367, 23.89], [8.078, 9.1, 20.629], [2.828, 1.256, 18.933], [6.349, 0.125, 22.308], [8.093, 5.41, 24.267], [8.102, 6.785, 22.794], [4.598, 0.158, 24.263], [2.843, 2.646, 22.51], [9.85, 0.125, 22.303], [2.838, 5.374, 22.312], [10.226, 4.093, 18.26], [6.111, 10.07, 15.885], [4.412, 6.63, 20.57], [6.036, 2.583, 15.126], [1.096, 5.407, 24.272], [2.853, 9.367, 23.895], [7.779, 1.296, 17.09], [9.844, 2.652, 22.501], [4.605, 4.101, 20.475], [1.82, 9.277, 14.976], [0.407, 0.743, 14.269], [1.075, 3.996, 20.489], [9.204, 7.614, 14.05], [10.758, 3.787, 15.287], [8.039, 7.766, 19.254], [5.037, 7.198, 16.911], [7.64, 8.371, 13.234], [0.859, 9.272, 19.856], [4.636, 3.878, 15.599], [0.871, 9.156, 16.678], [4.703, 1.356, 20.717], [8.094, 4.512, 17.125], [10.028, 5.014, 16.435], [8.133, 6.448, 20.726], [8.928, 9.136, 15.255], [5.95, 1.272, 16.503], [3.361, 5.353, 15.71], [1.348, 2.18, 16.962], [4.337, 2.422, 16.904], [6.037, 5.294, 15.048], [5.578, 0.853, 18.409], [1.611, 2.101, 15.22], [6.663, 5.862, 16.689], [7.716, 7.521, 17.133], [3.124, 3.046, 14.637], [6.436, 8.956, 18.73]]}, "run_times": ["melt and quench of 2 cells with the learned potential PET-MAD, 64 runs (172 atoms): 2,526 to 6,703 s each on 4 vCPUs (AMD EPYC, Intel Xeon).", "r²SCAN relaxation, 128 runs (172 atoms): 105 to 1,336 s each on 16 vCPUs (AMD EPYC, Intel Xeon).", "HSE06 single point, 4 runs (172 atoms): 536 to 884 s each on 16 vCPUs (AMD EPYC)."]}